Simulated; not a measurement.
{"formula": "YWC2", "space_group": "Pnma", "property": "optical response and colour of a metal", "method": {"name": "r²SCAN", "program": "dft", "known_error": "In our tests on 21 metals, its reflectance near 633 nm missed the measured one by 4 percentage points in the median, but by 19 to 28 in copper, TiN and AuAl₂, and in an earlier test by 38 in VN."}, "notes": ["The spectrum is that of independent particles, without local fields or spin–orbit coupling. The free electrons' damping isn't calculated, but taken as 0.1 eV. The transitions between bands are smeared by 0.1 eV, and their lifetimes, which would smooth peaks and dips, are left out.", "A reflectance is a flat surface's at normal incidence, and the colour is that of its mirror reflection in daylight. They and ε are means over polarisations. The film is free-standing and has that mean ε, and the sunlight is AM1.5G. The sphere is far smaller than the wavelength, and a value for a range is a mean over photon energy.", "The lowest plasmon is taken as the first energy at which ε₁ rises through zero with an ε₂ under 2, or under 5 if that zero is sharp. The strongest peak of energy loss can lie far higher. Over 8 eV ε₁ often grazes zero, so the plasmon can be many eV wide, and another zero could have counted. Its energy hasn't been tested against measurement."], "structure": {"cell": {"a": 5.72, "b": 3.38, "c": 10.775}, "sites": [["Y", "4c", 0.0867, 0.25, 0.1372], ["W", "4c", 0.4026, 0.25, 0.8887], ["C", "4c", 0.159, 0.25, 0.7527], ["C", "4c", 0.2204, 0.25, 0.4824]], "relaxed_in": "r²SCAN", "starting_structure": "a calculated one from the Materials Project"}, "values": {"unscreened_plasma_energy_of_free_electrons_eV": 3.23, "least_unscreened_plasma_energy_over_polarisations_eV": 2.39, "polarisation_of_plasmon_and_onset": "along b", "lowest_plasmon_eV": 17.44, "interband_onset_eV": null, "reflectance_percent": {"450 nm": 44, "550 nm": 47, "633 nm": 48, "650 nm": 48}, "permittivity_at_633_nm": {"ε1": 6.2, "ε2": 19}, "interband_ε2": {"0.5 eV": 53, "0.75 eV": 39, "1 eV": 21, "1.25 eV": 12, "1.5 eV": 13, "2 eV": 18, "3 eV": 13, "5 eV": 9.1}, "colour_CIELAB": {"L*": 74, "a*": 1, "b*": 3, "C*": 3}, "sunlight_absorbed_by_an_opaque_piece_percent": 50, "daylight_through_a_10_nm_film_percent": 27, "width_of_hyperbolic_range_eV": 0.0, "absorption_of_a_small_sphere_in_water_um2_per_um3": {"400 to 700 nm": 14, "700 to 1350 nm": 6.8}, "mean_interband_ε2_from_800_to_2500_nm": 25}, "ground_state": {"method": "r²SCAN", "program": "dft", "energy_above_hull_meV_per_atom": 6, "magnetic_order": "none"}, "notes_on_the_results": {"notes": ["The DFT code found the electrons' ground state again for the spectrum, with its own PAW datasets, at the structure that an earlier build had relaxed. Since the spectrum nears the absorption edge of a shell in those datasets' cores, the DFT code then generated new datasets on the fly, with more valence electrons, and repeated the SCF. The spectrum is from those. The spectrum's ε₁ includes, at each photon energy, the part from the empty bands above those that are summed, and from the atoms' cores where their datasets allow that.", "The free electrons' plasma energy is 3.23 eV (2.4 along a, 3.8 along b and 3.3 along c). The plasmon is given for light polarised along b, where the crystal conducts best. That polarisation's ε₁ first rises through zero at 1.23 eV, but with an ε₂ of 9.7 that is too damped to count as a plasmon. The lowest zero that is sharp, or has little loss, is the plasmon at 17.44 eV.", "Up to 8 eV, the mean ε₂ of the transitions between bands has a local peak of 19 at 1.8 eV. For light polarised along b, the ε₂ of the transitions between bands is already over 1 at 0.3 eV, the lowest energy that is looked at, so no onset is given. A clear window, in which it stays under 1 just above the plasmon, is looked for only where the plasmon lies under 5 eV.", "At 633 nm, depending on the polarisation, it reflects 47% along a, 46% along b and 52% along c, a contrast of 6 points.", "Between 0.5 and 5 eV, a small sphere of it in water absorbs with its most prominent peak at 1.23 eV, where its cross-section for each volume is 9.1 μm² per μm³ and ε is −0.04 + 9.7i for the polarisation that absorbs most. By 5 eV that cross-section has risen further, to 42. The sphere's plasmon needs ε₁ near −3.5 and a small ε₂.", "From 2.88 eV to 4.09 eV, ε₁ is negative for one polarisation and positive for another, and that is the widest of several such stretches. But to count as hyperbolic it has to be larger in size than ε₂ in both, and no such range is 0.05 eV wide. Within that stretch it comes nearest at 3.12 eV, where ε is 3.2 + 11i along a, 3.7 + 11i along b and −2.5 + 14i along c.", "ε₁ only grazes zero at the plasmon of 17.44 eV, so a small change in ε₁ would remove that crossing. At energies just above the plasmon it stays under 0.02, and it turns negative again at 17.60 eV. Its widest positive stretch after that is from 18.66 eV to the spectrum's end, at 24.00 eV."]}, "run_times": {"this_property": ["r²SCAN single point with independent-particle optics (16 atoms, 288 k-points, 107 empty bands, k·p interpolation between 144 of the k-points): 3.0 min on 16 vCPUs (Intel Xeon)."]}}